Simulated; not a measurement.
{"formula": "Li2PtCl6", "space_group": "Pnnm", "property": "orbital make-up of the electronic states", "method": {"name": "r²SCAN, with Löwdin's projections of the states", "program": "our DFT code", "known_error": "In our tests on 61 crystals, our DFT code and VASP agreed within 0.05 eV on a centre and 1 point on a share nine times in ten, but another choice of orbitals often changes a share by 10 to 60% of itself, and typically moves a centre by 0.1 eV, or by 0.3 for an early metal's d and 0.7 for a metal's p."}, "notes": ["Our DFT code projects the states on free atoms' orbitals, made orthogonal by Löwdin's method, and our own script averages over energy, so counts and shares are approximate.", "A shell's centre is the mean energy of the middle 80% of its filled states, over all its element's atoms, and its marks are the means around their 10% and 90% points. Its count includes its share of the bonds, so a formally empty shell has one too.", "Energies are from the valence-band top, and states are counted down to −12 eV, or −17 for Cl 3p. A shell may have gaps between its marks, so its centre is a mean and needn't be a level. Weight in a distant band can pull a mark far out, and the centre too.", "The shares of the highest filled and the lowest empty state are means over any states that are degenerate with them. Those within 0.3 eV can differ, since a flatter band nearby can outweigh that state.", "The rest of the states lies in shells that aren't named, such as most elements' outer s, or in no orbital, as between the atoms. Most metals' empty p shells aren't projected on, so their neighbours' counts and shares take in part of that weight.", "These states are calculated without spin–orbit coupling, which would split Pt 5d.", "The remaining notes are on the crystal's structure and ground state.", "In our tests on compounds of Rh, Ir, Pd, Pt or Au with oxygen or a halogen, the gap in r²SCAN was typically 30 to 50% narrower than HSE06's, which may itself be too wide."], "caution": "The crystal's structure or ground state is in some doubt; see the notes after the results.", "values": {"filled_shells": {"Pt 5d": {"electrons_per_atom": 8.0, "centre_eV": -3.38, "lower_mark_eV": -5.0, "upper_mark_eV": -0.3}, "Cl 3p": {"electrons_per_atom": 5.4, "centre_eV": -1.89, "lower_mark_eV": -4.6, "upper_mark_eV": -0.4}}, "shares_within_0.3_eV_of_the_valence_band_top_percent": {"Cl 3p": 74, "Pt 5d": 26, "the rest": 1}, "shares_within_0.3_eV_of_the_conduction_band_bottom_percent": {"Cl 3p": 56, "Pt 5d": 39, "the rest": 5}, "shares_of_the_highest_filled_state_percent": {"Cl 3p": 73, "Pt 5d": 26, "the rest": 1}, "shares_of_the_lowest_empty_state_percent": {"Cl 3p": 54, "Pt 5d": 39, "the rest": 7}}, "structure": {"cell": {"a": 5.952, "b": 6.255, "c": 10.437}, "sites": [["Li", "4e", 0, 0, 0.1757], ["Pt", "2c", 0, 0.5, 0], ["Cl", "4g", 0.2264, 0.1953, 0], ["Cl", "8h", 0.2184, 0.6645, 0.1578]], "relaxed_in": "r²SCAN", "starting_structure": "a calculated one from the Alexandria database"}, "ground_state": {"method": "r²SCAN", "program": "our DFT code", "energy_above_hull_meV_per_atom": 24, "magnetic_order": "none"}, "notes_on_the_results": {"notes": ["The remaining notes are on the crystal's structure and ground state.", "The crystal lies 24 meV per atom above another structure of this formula, one from our own calculations in space group R-3."]}, "run_times": {"this_property": ["Our DFT code, r²SCAN single point with density of states (18 atoms, 60 k-points, 540-point k-mesh for the density of states): 15 s on 16 vCPUs (AMD EPYC)."]}}